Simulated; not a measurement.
{"formula": "Nb3Mn2Zn", "space_group": "P4/mmm", "property": "magnetic ground state among collinear orders", "method": {"name": "r²SCAN", "program": "dft", "known_error": "On metals of V to Ni other than oxides and halides in our tests, it told rightly whether a magnet has a net moment or is an antiferromagnet in 82 of 96, made strong magnets' net moments 14% too large on average, and gave moments to 13 of 22 that have no magnetic order. Its competing phases and elements may have used any of our builds. Put on one zero, their energies agreed within 0.13 meV per atom in nine of ten, but about one magnetic run in fifty ended in another state."}, "structure": {"cell": {"a": 3.031, "c": 9.685}, "sites": [["Nb", "1a", 0, 0, 0], ["Nb", "2g", 0, 0, 0.3146], ["Mn", "2h", 0.5, 0.5, 0.1573], ["Zn", "1d", 0.5, 0.5, 0.5]], "relaxed_in": "r²SCAN", "starting_structure": "a calculated one from the Alexandria database"}, "values": {"magnetic_order": "none", "kind_of_order_is_decided_in_this_method": true, "net_moment_μB_per_formula_unit": 0.0}, "ground_state": {"method": "r²SCAN", "program": "dft", "energy_above_hull_meV_per_atom": 117}, "notes_on_the_results": {"notes": ["This is the lowest state found from 15 collinear starts. With the two compared states relaxed and with the full k-points, the best magnetic state is antiferromagnetic, with moments of up to 2.9 μB, and lies 151 meV per Mn higher."]}}